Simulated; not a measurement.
{"property": "formation energy and charge levels of a defect in a 2D semiconductor or insulator", "host": "monolayer SnS₂ (1T)", "formula": "SnS2", "defect": "the atoms of N₂ on a site of S", "symbol": "N₂_S", "series": ["Groups on a site of S, in monolayer SnS₂, with what is put in changing", "Monolayers with N₂ on the site of an anion, with the host changing"], "method": "Plane-wave PAW DFT in our DFT code, on a free-standing monolayer that repeats only in its plane, with no symmetry and no vibrations. r²SCAN+rVV10 made 63 rough relaxations in a cell of 36 sites at one k-point, from different sites, remade bonds, random moves and net spins, and from the lowest neutral shapes among 120 relaxations in a learned potential. The search had no starts from the learned potential PET-MAD. In 3,051 other cases its starts gave a neutral form over 0.1 eV (4% of a typical gap) below the other first starts' in 1.0%, and such a form of another defect in 2.4%. That test covered only neutral states. r²SCAN+rVV10 relaxed the lowest few at each charge in the main cell of 108 sites at Γ, and HSE06, which has no dispersion here, relaxed the lowest few of those, and each charge's shape at the next. r²SCAN+rVV10 also tried HSE06's lowest. rev-vdW-DF2 relaxed only r²SCAN+rVV10's lowest, or failing that HSE06's. Each of these three functionals has its own lattice, which is held. Forces were brought under 0.025 eV/Å. The charges from −2 to +2 were tried. The screened hybrid is a single point on HSE06's structure. It is r²SCAN with a share of exact exchange that follows the sheet's calculated screening, from 13% at short range to 100% at long range. Spin–orbit coupling is only in the values that name it, which are single points with any moment along the normal. Each listed charge's lowest state in the main cell was tested by our DFT code's search for lower electronic states. A charged cell is corrected to a lone defect by our own form of the dielectric-slab correction (after Komsa and others, Phys. Rev. X 4, 031044), with r²SCAN+rVV10's static polarisabilities and the far atoms' potentials.", "lab_check_and_known_error": "This kind missed its lab check for levels, sites and ionisation energies, and passed it for the type of doping. The levels were measured by tunnelling in Mo and W dichalcogenides on substrates, while these sheets are free, and are themselves uncertain by 0.1 to 0.35 eV. With spin–orbit shifts added, HSE06's one-electron levels missed 21 measured depths by 0.30 eV on average (14% of the gap, against a mark of 10%), mostly by being shallower, and ordered 87% of clearly different pairs rightly. Its charge transition levels missed 12 by 0.29 eV (15%), the screened hybrid's by 0.27 (14%), and both ordered only 55% rightly. HSE06 had the measured type of doping in 24 of 26 cases, and the site, shape or spin in 10 of 14, some of them measured on thicker crystals, and two hosts' ionisation energies missed by 3% on average. Before doubtful measurements were set aside those were 25 of 29, 10 of 15 and, for three hosts, 6%. No formation energy was checked against a measurement. In r²SCAN+rVV10, and mostly in Mo and W dichalcogenides, a cell about twice as large moved formation energies and levels by 0.02 eV on average (under 1% of the mean energy or gap), though a shallow carrier's can move by 0.2. In that functional VASP repeated 49 formation energies to 0.02 eV on average (0.7% of their mean size), and 99 levels to under 0.01 eV (0.3% of the gap). In 59 cases from across this kind, a search with three times the starts found an HSE06 state that was over 0.1 eV lower (4% of a typical gap) at 10 of 195 charges, by up to 0.85 eV, though at none in a Mo or W dichalcogenide.", "definitions": "A defect counts as named while its guests stay near their sites and no other atom leaves its own by most of a bond. Other defects of the same atoms, such as swaps, weren't searched in full. Charge transition levels are thermodynamic, between the lowest shapes and spins found at each charge, and include the weakly screened energy of charging a sheet in vacuum. Of the band gaps, only the screened hybrid's and G₀W₀'s have that energy too, so a level just beyond another method's edge (a negative depth) can be inside a free sheet's gap. The screened hybrid's depths can be a few tenths of an eV too large, as its gap is mostly wider than G₀W₀'s and lacks spin–orbit coupling. A substrate or a dielectric would narrow the gap, and make donors and acceptors shallower. A carrier spreads over the cell if its mean weight on the outer half of the atoms is over 60% of that on all. A charge that is only such a carrier isn't counted, and a method that doesn't hold a charge has no value for its levels. A defect that is positive at mid-gap acts as a donor, and one that is negative as an acceptor, while a neutral one may still be a deep trap. There two charges are given where a level lies within 0.1 eV, and a neutral defect's spread carrier counts as given up. The screening length is 2π times the in-plane polarisability. One-electron levels are Kohn–Sham eigenvalues above that method's valence band, aligned by the far atoms with no charge correction. They're among the ten bands on either side of the last filled one, less those that spread over the cell. Without spin or spin–orbit coupling each holds two electrons. HSE06's solid reservoirs have r²SCAN+rVV10's cells, which are scaled to its own minimum unless they hold layers, chains or molecules. In a limit that is rich in one of the host's elements, the monolayer sets the other's, and no further compound is considered. A method in which the monolayer is unstable against its elements has no such limits. Heights count from the bent sheet, and nearest atoms are in Å from the defect's middle, with z along the normal. Moments are Hirshfeld's. A small v is a vacancy.", "notes": ["In HSE06 and r²SCAN+rVV10 neutral N₂_S is metastable, since the same atoms are lower as another defect, which is described at the end. No barrier between them was calculated, and no other neutral value is of that form.", "At the charge +2 the atoms ended in HSE06 as another defect than when neutral, or didn't settle, so the levels and the stable charges leave it out.", "At the charge +1 the atoms ended in HSE06 as another defect than when neutral, or didn't settle, so the levels and the stable charges leave it out.", "At the charge -1 the atoms ended in HSE06 as another defect than when neutral, or didn't settle, so the levels and the stable charges leave it out.", "At the charge -2 the atoms ended in HSE06 as another defect than when neutral, or didn't settle, so the levels and the stable charges leave it out."], "host_values": {"lattice_constants_Å": {"HSE06": [3.66], "r²SCAN+rVV10": [3.655], "rev-vdW-DF2": [3.683]}, "bonds_in_HSE06_Å": {"Sn–S": [2.56]}, "band_gap_eV": {"HSE06": 2.52, "screened hybrid": 3.58, "r²SCAN+rVV10": 1.95, "rev-vdW-DF2": 1.48, "r²SCAN+rVV10 with spin–orbit coupling": 1.96, "G₀W₀ from r²SCAN, on HSE06's structure": 3.38}, "valence_band_from_the_vacuum_eV": {"HSE06": -7.44, "screened hybrid": -8.03, "r²SCAN+rVV10": -7.11, "rev-vdW-DF2": -6.95, "r²SCAN+rVV10 with spin–orbit coupling": -7.11}, "static_screening_length_in_r²SCAN+rVV10_Å": 46.2, "carriers_trapped_by_the_perfect_sheet": {"about": "In the same cells and methods, the sheet with no defect was searched for a pair of holes or of electrons that traps itself, from joined atoms and broken bonds, and in HSE06 for a single carrier, from a few distortions. A positive depth means that they are lower trapped than in the band, and a negative one that the state is metastable. No barrier to trapping was calculated, and none of this was checked against a measurement.", "states": [{"carriers": "two holes", "structure_in_HSE06": "Of the host's atoms, these have drawn together: S–S from 3.66 to 2.11 Å. Of the host's atoms, these have drawn apart: S–Sn from 2.56 to 3.73 Å and S–Sn from 2.56 to 3.74 Å. The sheet bends by 0.2 Å across the cell.", "transition": "(+2/0)", "above_the_valence_band_eV": {"HSE06": 0.08, "screened hybrid": 0.51, "r²SCAN+rVV10": -0.37}}]}, "formation_energy_eV_per_formula_unit": {"HSE06": -1.36, "r²SCAN+rVV10": -1.38, "rev-vdW-DF2": -1.11}}, "formation_energy_when_neutral_eV": {"caution": "Some of these results are doubtful; see the notes after them.", "from N₂ gas and α-S": {"HSE06": 2.91, "r²SCAN+rVV10": 2.53, "rev-vdW-DF2": 1.99}, "on the two limits": "They are lower bounds, since a guest's own compounds with the host's elements may form first, which can raise them by several eV.", "Sn-rich, with N from N₂ gas": {"HSE06": 2.23, "r²SCAN+rVV10": 1.84, "rev-vdW-DF2": 1.44}, "S-rich, with N from N₂ gas": {"HSE06": 2.91, "r²SCAN+rVV10": 2.53, "rev-vdW-DF2": 1.99}, "notes_on_the_results": {"caution": ["At the charge 0 the same atoms were 1.1 eV lower as another defect, in HSE06, which isn't counted."]}}, "charge_with_the_Fermi_level_at_mid_gap": {}, "charges_stable_within_the_gap": {"HSE06": [0], "screened hybrid": [0]}, "charge_transition_levels": [], "agreement_of_the_methods": "HSE06, r²SCAN+rVV10 and rev-vdW-DF2 agree on the sign of the formation energy from the elements, and span 0.92 eV, or 32% of the largest.", "states": [{"charge": 0, "method": "HSE06", "net_spin_μB": 0, "structure": "One N lies 0.42 Å outwards and 0.56 Å sideways from a site of S, with 1 N at 1.13 Å and 1 Sn at 2.46 Å. From it, that site's other neighbours are 2 Sn at 3.23 and 3.40 Å. One N lies 0.41 Å outwards and 0.58 Å sideways from a site of S, with 1 N at 1.13 Å and 1 Sn at 2.46 Å. The sheet bends by 0.2 Å across the cell.", "Bader_charges_e": ["N -0.19", "N -0.19"], "one_electron_levels_in_the_gap_eV": {"HSE06": ["1.71: filled, 50% on S, 27% on Sn, 23% on N"], "r²SCAN+rVV10 with spin–orbit coupling": ["1.45 (×2): filled"]}, "nearest_atoms": ["N -0.56 0.00 1.90", "N 0.56 0.00 1.89", "Sn 1.93 1.06 0.14", "Sn -1.94 1.06 0.15", "Sn -0.01 -2.46 -0.39", "S 3.78 -0.16 1.51", "S -3.80 -0.17 1.52", "S 0.00 2.07 -1.22", "S 1.88 3.21 1.62", "S -1.89 3.22 1.63", "S 1.73 -3.26 1.32", "S -1.74 -3.26 1.32", "S 1.81 -1.14 -1.44", "S -1.82 -1.14 -1.44"]}], "the_same_neutral_atoms_as_another_defect": {"lower_by_eV": {"HSE06": 1.05, "r²SCAN+rVV10": 0.56}, "method": "HSE06", "net_spin_μB": 0, "structure": "One N lies 2.67 Å beyond the sheet's outer plane of atoms, with 1 N at 1.09 Å. One N lies 3.75 Å beyond the sheet's outer plane of atoms, with 1 N at 1.09 Å. A site of S is empty, and around it Sn–Sn is 3.78 (×2) and 4.14 Å, against 3.66 Å in the perfect sheet. No covalent bond's length joins the N₂ to the sheet. The sheet bends by 0.3 Å across the cell."}, "run_times": ["r²SCAN+rVV10 single point in our DFT code (36 atoms): 12 s on 4 vCPUs (AMD EPYC).", "r²SCAN+rVV10 rough relaxations of the search, up to eight in turn, in our DFT code, 17 runs (37 atoms): 56 to 1,535 s each on 4 vCPUs (AMD EPYC 9755).", "relaxations with a learned potential, and not DFT (37 atoms): 11 s on one shared H100.", "r²SCAN+rVV10 single point in our DFT code, 7 runs (108 to 109 atoms): 35 to 172 s each on 16 vCPUs (AMD EPYC, AMD EPYC 9755, Intel Xeon 6975P-C).", "r²SCAN+rVV10 relaxation in our DFT code, 15 runs (109 atoms): 206 to 873 s each on 16 vCPUs (AMD EPYC 9755, Intel Xeon 6975P-C).", "HSE06 single point in our DFT code (108 atoms): 15 s on one H200.", "HSE06 relaxation in our DFT code, 20 runs (109 atoms): 15 to 68 s each on one H100.", "r²SCAN+rVV10 search for a lower electronic state in our DFT code, 7 runs (109 atoms): 222 to 374 s each on 16 vCPUs (AMD EPYC 9755).", "HSE06 search for a lower electronic state in our DFT code, 8 runs (109 atoms): 37 to 47 s each on one H100.", "screened hybrid single point in our DFT code (108 atoms): 28 s on one H200.", "screened hybrid single point with a search for a lower electronic state in our DFT code, 5 runs (109 atoms): 43 to 124 s each on one H100.", "rev-vdW-DF2 single point in our DFT code (108 atoms): 37 s on 16 vCPUs (AMD EPYC).", "rev-vdW-DF2 relaxation with a search for a lower electronic state in our DFT code, 5 runs (109 atoms): 155 to 877 s each on 16 vCPUs (AMD EPYC 9755, Intel Xeon 6975P-C).", "r²SCAN+rVV10 spin–orbit single point in our DFT code (108 atoms): 14 s on one H200.", "r²SCAN+rVV10 spin–orbit single point with a search for a lower electronic state in our DFT code, 5 runs (109 atoms): 16 to 52 s each on one H100."]}